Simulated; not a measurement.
{"formula": "CsOH", "space_group": "Pnma", "property": "Bader charges", "method": {"name": "r²SCAN, with Bader's analysis of the density", "program": "our DFT code", "known_error": "In our tests on over 100 crystals, our DFT code's and VASP's mean charges of an element differed by 0.01 e in the median, and by about 0.3 e at most, in perchlorates, where our DFT code's match a calculation with all the electrons."}, "notes": ["A Bader charge is not an oxidation state: in a salt it's usually smaller, and in an alloy it also counts how the atoms share the space.", "Our own script averages the atoms' charges, and gives any maximum of the density on a bond between two like atoms of a non-metal or metalloid to those atoms.", "The remaining notes are on the crystal's structure and ground state.", "The gap in r²SCAN is typically 20 to 30% too narrow, by our tests."], "structure": {"cell": {"a": 4.502, "b": 4.332, "c": 11.414}, "sites": [["Cs", "4c", 0.2466, 0.25, 0.1117], ["O", "4c", 0.222, 0.25, 0.844], ["H", "4c", 0.377, 0.25, 0.7849]], "relaxed_in": "r²SCAN", "starting_structure": "a calculated one from the Materials Cloud three-dimensional crystals database, as copied in the data set Massive Atomic Diversity"}, "values": {"mean_charges_e": {"Cs": 0.84, "O": -1.36, "H": 0.52}, "mean_basin_volumes_Å3": {"Cs": 34.4, "O": 18.9, "H": 2.3}}, "ground_state": {"method": "r²SCAN", "program": "our DFT code", "energy_above_hull_meV_per_atom": 0, "magnetic_order": "none"}, "run_times": {"this_property": ["Our DFT code, r²SCAN single point with Bader charges (12 atoms, 160 k-points): 12 s on 4 vCPUs (AMD EPYC)."]}}